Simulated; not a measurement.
{"formula": "CH8N4O4S", "space_group": "P-1", "property": "effective masses", "method": {"name": "r²SCAN+rVV10 without spin–orbit coupling or phonons, as the bare bands' conductivity masses, averaged over each edge's carriers at 300 K", "program": "The DFT code and BoltzTraP2 26.3.1"}, "notes": ["A carrier's mass is the harmonic mean over directions.", "The distance to the next band is the least at one k-point, among the states within 0.1 eV of the edge.", "Coordinates of k are in the reciprocal axes of the conventional cell.", "The remaining notes are on the crystal's structure and ground state.", "In a crystal of molecules, the gap in r²SCAN+rVV10 was typically 35 to 45% narrower than by G₀W₀ in our tests."], "values": {"electron_mass_mₑ": 10, "electron_masses_by_direction_mₑ": {"at 9° from [101]": 6.3, "at 6° from [10−1]": 10, "normal to the ac plane": 34}, "electron_density_of_states_mass_mₑ": 13, "effective_density_of_conduction_states_at_300_K_per_cm3": 1.2e+21, "conduction_bottom_at": "near k = (0.16, 0.07, 0.2)", "distance_to_the_next_conduction_band_eV": 0.0, "hole_mass_mₑ": 14, "hole_masses_by_direction_mₑ": {"at 11° from b": 7.2, "at 4° from a": 16, "at 7° from the normal to the ab plane": 47}, "hole_density_of_states_mass_mₑ": 16, "effective_density_of_valence_states_at_300_K_per_cm3": 1.5e+21, "valence_top_at": "near k = (0.47, 0.28, −0.27)", "distance_to_the_next_valence_band_eV": 0.01}, "structure": {"cell": {"a": 5.87, "b": 7.38, "c": 7.606, "alpha": 106.92, "beta": 103.09, "gamma": 94.4}, "sites": [["C", "2i", 0.1722, 0.41, 0.2511], ["H", "2i", 0.0868, 0.7511, 0.689], ["H", "2i", 0.0997, 0.6454, 0.1681], ["H", "2i", 0.1425, 0.5283, 0.7131], ["H", "2i", 0.1655, 0.0355, 0.2389], ["H", "2i", 0.2751, 0.1904, 0.4689], ["H", "2i", 0.3883, 0.5963, 0.1902], ["H", "2i", 0.4238, 0.2665, 0.1572], ["H", "2i", 0.4641, 0.0849, 0.3457], ["O", "2i", 0.0585, 0.1485, 0.8692], ["O", "2i", 0.2638, 0.2988, 0.6918], ["O", "2i", 0.2569, 0.9603, 0.6473], ["O", "2i", 0.4881, 0.1962, 0.9434], ["N", "2i", 0.0304, 0.6268, 0.7101], ["N", "2i", 0.2205, 0.5581, 0.194], ["N", "2i", 0.3048, 0.1417, 0.3328], ["N", "2i", 0.35, 0.3028, 0.2727], ["S", "2i", 0.2669, 0.1503, 0.7904]], "relaxed_in": "r²SCAN+rVV10", "starting_structure": "a calculated one from the Materials Project"}, "ground_state": {"method": "r²SCAN+rVV10", "program": "dft", "energy_above_hull_meV_per_atom": 97, "magnetic_order": "none"}, "notes_on_the_results": {"on_the_method": {"known_error": "We have no test on crystals of molecules or on bands as narrow as its electrons' and holes', whose masses depend strongly on the functional, and whose real carriers often hop as small polarons."}}, "run_times": {"this_property": ["r²SCAN+rVV10 single point with band energies, 6 runs (36 atoms, 36 k-points): from 8 s (bands at 2 k-points) to 26 s (bands at 320 k-points) on 16 vCPUs, summing to 1.8 min.", "BoltzTraP2, band interpolation and Boltzmann transport (36 atoms, 10 bands, 511 irreducible k-points): 8 s on 4 vCPUs (Intel Xeon).", "Together these used 29 vCPU-minutes."]}}